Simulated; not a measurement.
{"formula": "Hf2TiNi2Pd2As4", "space_group": "Pm", "property": "band gap", "method": {"name": "HSE06, without phonons or spin–orbit coupling, but for the values that name the coupling", "program": "dft", "known_error": "In our tests HSE06 closed several narrow gaps, of up to 0.3 eV, and an optical one of 0.75 eV. A zero can also be false where the real crystal has a lower symmetry."}, "structure": {"cell": {"a": 6.395, "b": 3.824, "c": 7.412, "beta": 90.3}, "sites": [["Hf", "1a", 0, 0, 0], ["Hf", "1b", 0.4307, 0.5, 0.5095], ["Ti", "1a", 0.505, 0, 0.1418], ["Ni", "1a", 0.1252, 0, 0.3741], ["Ni", "1b", 0.318, 0.5, 0.8802], ["Pd", "1a", 0.5839, 0, 0.7662], ["Pd", "1b", 0.8342, 0.5, 0.2719], ["As", "1a", 0.1861, 0, 0.6898], ["As", "1a", 0.7276, 0, 0.4536], ["As", "1b", 0.2262, 0.5, 0.1911], ["As", "1b", 0.7077, 0.5, 0.9514]], "relaxed_in": "r²SCAN", "starting_structure": "a calculated one from the Open Quantum Materials Database"}, "values": {"band_gap_eV": 0.0, "band_gap_with_spin_orbit_eV": 0.0}, "ground_state": {"method": "r²SCAN", "program": "dft", "energy_above_hull_meV_per_atom": 45, "band_gap_eV": 0.0, "band_gap_with_spin_orbit_eV": 0.0, "magnetic_order": "none"}, "notes_on_the_results": {"notes": ["The valence and conduction bands overlap, by at least 0.55 eV.", "When HSE06 is made self-consistent with spin–orbit coupling, any gap is still under 0.05 eV."]}, "run_times": {"this_property": ["HSE06 single point with band energies (11 atoms, 105 k-points, bands at 14 k-points): 2.0 min on 16 vCPUs (Intel Xeon).", "HSE06+SOC single point with band energies (11 atoms, 105 k-points, bands at 4 k-points): 18 min on 32 vCPUs (Intel Xeon).", "Together these used 10 vCPU-hours."]}}